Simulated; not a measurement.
{"title": "H₂O breaking the Si–O back bond of (*N)(*O)₂Si(NH₂), on amorphous Si₂N₂O with 1.7 NH₂, 3.4 OH and 3.4 NH per nm², at site 2", "sort": "cleavage of a back bond", "process": "chemical etching, by neutral molecules or atoms in a vacuum, with no ions, light or solvent", "equation": "(*N)(*O)₂Si(NH₂) + H₂O(g) → (*N)(*O)Si(NH₂)(OH) + *OH", "notation": "A star marks an atom that is bound to the rest of the solid, a dot a dangling bond, and (g) one molecule or atom in the gas.", "surface": "amorphous Si₂N₂O with 1.7 NH₂, 3.4 OH and 3.4 NH per nm². The values are those of this slab's site 2 alone, and a glass's other sites can differ widely, even with the same formula.", "molecules": ["H₂O, water"], "series": [{"series": "A molecule breaks one of a surface atom's bonds (the proton's relay: none; the surface: amorphous Si₂N₂O with 1.7 NH₂, 3.4 OH and 3.4 NH per nm²; the site: 2; the bond: to *O (a back bond); the atom's end groups: (NH₂); the atom's bonds to the solid: 3)", "what_changes": "the etchant", "here": "H₂O"}, {"series": "A molecule breaks one of a surface atom's bonds (the etchant: H₂O; the proton's relay: none; the surface: amorphous Si₂N₂O with 1.7 NH₂, 3.4 OH and 3.4 NH per nm²; the site: 2; the atom's end groups: (NH₂); the atom's bonds to the solid: 3; the kind of bond: one to the solid)", "what_changes": "the bond", "here": "to *O (a back bond)"}, {"series": "A molecule breaks one of a surface atom's bonds (the etchant: H₂O; the proton's relay: none; the surface: amorphous Si₂N₂O with 1.7 NH₂, 3.4 OH and 3.4 NH per nm²; the site: 2; the bond: to *O (a back bond); the atom's bonds to the solid: 3)", "what_changes": "the atom's end groups", "here": "(NH₂)"}, {"series": "A molecule breaks one of a surface atom's bonds (the etchant: H₂O; the proton's relay: none; the atom's end groups: (NH₂); the atom's bonds to the solid: 3; the kind of bond: one to the solid)", "what_changes": "the surface and its site, and where an atom has unlike bonds the one that breaks", "here": "amorphous Si₂N₂O with 1.7 NH₂, 3.4 OH and 3.4 NH per nm²; site 2; (*N)(*O)₂Si(NH₂); bond to *O (a back bond)"}], "method": {"slab": "The slab was cut from a glass that learned NEP potentials quenched from the melt, and that r²SCAN+rVV10 relaxed to zero stress. Its lower part is held, and the cut bonds there are capped with H. The learned PET-MAD-S 1.6 annealed both the glass and the slab's top, and r²SCAN+rVV10 then chose among several forms. For this record DFT relaxed all but the 43 held atoms of the slab's 115 (Si₃₅N₃₈H₂₄O₁₈), in a periodic cell of 10.92 by 10.79 Å at 90° (1.18 nm²) that is 25 Å high. The cell's sides and the held atoms' places were set beforehand, with our DFT code, another plane-wave PAW code.", "dft": "Plane-wave PAW DFT in VASP 6.6.1, with a cutoff of 500 eV, the Γ point alone, Gaussian smearing of 0.01 eV and a dipole correction. Each gas is one molecule in a box, at the same cutoff. The PAW datasets are VASP's H_GW, N_GW_new, O_GW_new and Si, whose projectors are applied in real space on slabs. Structures were converged on r²SCAN+rVV10's own forces, to 0.03 eV/Å unless a doubt says otherwise, by our optimiser, in which a learned potential only chooses the next point. Each energy is then a single point from a fresh start, with its total moment held at a whole number. Where a closed shell on a slab had orbitals that polarise easily, or a narrow gap, a start with opposed moments was tried too, and a triplet if that won, if the gap was narrow or, in r²SCAN+rVV10, if one atom had filled and empty levels close together. A molecule with a small gap was tried at other total moments. Other methods began from r²SCAN+rVV10's moments, and on a slab kept an open shell's total. The lowest state is given, and that search can miss a lower one. The values in HSE06-D3(BJ), rev-vdW-DF2 and RPBE are such single points on r²SCAN+rVV10's structures, and not those methods' own minima or saddles. RPBE has no dispersion term, so can put a state that dispersion binds, as it does a large adsorbed molecule, far too high. Short launches in RPBE start each run, seed its spins, and print the charges of r²SCAN+rVV10's orbitals, which they then hold still. Their energies and forces, of which VASP can warn, aren't used. HSE06's exact exchange is on VASP's coarser grid (PRECFOCK = Fast), which by an estimate puts about 1% of such cases off by 0.02 to 0.05 eV, or over 10% of a small value.", "search": "Paths were searched with the potential PET-MAD (PET-MAD-S 1.6, learned from r²SCAN without spin), with D3(BJ) added. From 2 choices of reacting atoms it relaxed 179 poses with the bonds half made, tried to climb from 26 of them to saddles, and drove the bonds from 16 other starts, and found 40 paths, repeats included. 5 of the lowest paths were then tried in DFT. The record gives one that runs downhill from the gas if there is one, and otherwise the lowest, preferring those without side reactions. Each saddle has a negative curvature in DFT, and was followed down on both sides. A lower path, or another reaction altogether, may exist. Any barrier between the gas and the path's start wasn't searched for in DFT. Beside those counts, a second search from 38 new starts, with another learned potential, offered DFT two further paths. The lowest product was also sought by a second search, from new starts.", "zero_point_terms": "They are harmonic, from the vibrations of 11 atoms at and around the reacting bonds, with all the others held. DFT's are from central differences of 0.03 Å, which soften the turning of an X–H, so that a free H₂'s or HF's reads up to about 200i cm⁻¹. "}, "known_errors": ["Where 17 saddles from the same search were set against experiments, mostly for small molecules on silicon and metals, r²SCAN+rVV10's energy from the gas was off by 0.38 eV on average (70% of their mean size), and too low in 16. Against seven measured activation energies of eliminations from silanes, halodisilanes and germanes in the gas, r²SCAN+rVV10 with zero-point terms was off by 0.18 eV on average (8%), and missed our mark on the changes between like reactions (0.28 eV off, or about 100% of their mean size). On those molecules ωB97M-V (7%) and CCSD(T) (5%) met our marks. The highest step of one atom's removal didn't predict the measured activation energies of eight whole etches of Si and SiO₂, and missed our mark. Three of those, all by halogens or their atoms, had a stage for which no path to a stable product was found, and the other five were off by 0.8 eV on average (about 80%). These checks, and any counts of repeated searches, are from calculations in our DFT code, another code. The quickest 26 of 28 steps that were searched afresh in both codes had the same sort of outcome, though in one a search found only a part of the path. Their r²SCAN+rVV10 barriers and other energies differed by a mean 0.018 eV (under 2%), and by at most 0.05 eV but for two reaction energies (0.13 and 0.28 eV), whose searches probably found different products. The other 2 weren't compared.", "In a random 44 steps with a whole barrier, a harder search from another seed moved that by a mean 0.04 eV (3%), and lowered no highest saddle by over 0.05 eV, but in two it found only a barrier 0.3 or 0.5 eV (5 or 48%) higher. Of eight with a partial or stray path, it lowered one by 1.05 eV (75% of those barriers' mean). Of 11 with no barrier, it gave a saddle in one. ", "Energies are electronic ones, extrapolated to no smearing, with no zero-point, thermal or entropy terms and no spin–orbit coupling. They hold for this slab and coverage, and the slab's size wasn't varied for this case."], "doubts": ["This is one patch of 1.2 nm² of one glass, whose sites differ from each other and from other patches'. Its top has tetrahedra that share an edge, which may be unusually reactive.", "Some of these results are doubtful; see the notes after them."], "reacting_bonds": {"mechanism_searched": "The reacting Si atom gains OH, and the O atom from which it parts gains H.", "site_and_mechanism": "directly", "bonds_to_form": ["Si84–O116", "O74–H117"], "bonds_to_break": ["O116–H117", "Si84–O74"]}, "outcome": "Two saddles were found on the path.", "values": [{"quantity": "barrier", "definition": "The energy of saddle 1 less that of the adsorbed complex. It's the path's largest rise from a minimum to a later saddle. The path itself starts 0.55 eV above the latter, and no barrier between those two was calculated.", "eV": {"r²SCAN+rVV10": 1.53, "HSE06-D3(BJ)": 1.64, "rev-vdW-DF2": 1.5, "RPBE": 1.65}, "agreement": "The slab's 3 methods with dispersion span 0.14 eV, or 9% of r²SCAN+rVV10's value.", "zero_point_term_to_add_eV": {"r²SCAN+rVV10": -0.08}}, {"quantity": "saddle's energy from the gas", "definition": "The energy of saddle 1 less that of the reactants apart. It's negative where the saddle lies below the gas's level.", "eV": {"r²SCAN+rVV10": 0.62, "HSE06-D3(BJ)": 0.77, "rev-vdW-DF2": 0.65, "RPBE": 1.34}, "agreement": "The slab's 3 methods with dispersion agree on the sign, and span 0.15 eV, or 24% of r²SCAN+rVV10's value. RPBE, without dispersion, has the same sign as r²SCAN+rVV10.", "zero_point_term_to_add_eV": {"r²SCAN+rVV10": 0.04}}, {"quantity": "reverse barrier", "definition": "The energy of saddle 1 less that of the path's end. It's the largest such rise on the way back from the path's end.", "eV": {"r²SCAN+rVV10": 0.41, "HSE06-D3(BJ)": 0.45, "rev-vdW-DF2": 0.37, "RPBE": 0.55}, "agreement": "The slab's 3 methods with dispersion span 0.08 eV, or 20% of r²SCAN+rVV10's value.", "zero_point_term_to_add_eV": {"r²SCAN+rVV10": -0.06}}, {"quantity": "adsorption energy", "definition": "The energy of the adsorbed complex less that of the reactants apart. It's negative where the gas binds, before it reacts. Only places near the reacting sites were searched.", "eV": {"r²SCAN+rVV10": -0.92, "HSE06-D3(BJ)": -0.87, "rev-vdW-DF2": -0.85, "RPBE": -0.3}, "agreement": "The slab's 3 methods with dispersion agree on the sign, and span 0.07 eV, or 8% of r²SCAN+rVV10's value. RPBE, without dispersion, has the same sign as r²SCAN+rVV10.", "zero_point_term_to_add_eV": {"r²SCAN+rVV10": 0.12}}, {"quantity": "reaction energy", "definition": "The energy of the path's end less that of the reactants apart. It's negative where the step releases energy. The product is the minimum in which this path ends, and may not be the lowest.", "eV": {"r²SCAN+rVV10": 0.21, "HSE06-D3(BJ)": 0.32, "rev-vdW-DF2": 0.28, "RPBE": 0.79}, "agreement": "The slab's 3 methods with dispersion agree on the sign, and span 0.11 eV, or 52% of r²SCAN+rVV10's value. RPBE, without dispersion, has the same sign as r²SCAN+rVV10.", "zero_point_term_to_add_eV": {"r²SCAN+rVV10": 0.1}}, {"quantity": "reaction energy to the lowest product found", "definition": "The same equation's energy, to the lowest product found, which was built from another form of it by exchanging two groups on the reacting atom, and relaxed by DFT. No path to that product was calculated. This case's series take this value. Its route or site: directly. In it O78 is bonded to H117 and Si76; Si84 is bonded to O74, O116, N77 and N113; O116 is bonded to H118 and Si84; H117 is bonded to O78.", "eV": {"r²SCAN+rVV10": -0.31, "HSE06-D3(BJ)": -0.29, "rev-vdW-DF2": -0.19, "RPBE": 0.3}, "agreement": "The slab's 3 methods with dispersion agree on the sign, and span 0.12 eV, or 39% of r²SCAN+rVV10's value. RPBE, without dispersion, has the opposite sign to r²SCAN+rVV10."}], "rate_constants": {"about": "log₁₀ of rates in s⁻¹ over one saddle at one site, by harmonic transition-state theory. Each takes its method's energies, and r²SCAN+rVV10's quantum vibrations of the atoms that the zero-point terms cover, with those under 50 cm⁻¹ raised to that. The spread is that of the methods with dispersion. It isn't the whole error, since tunnelling, other paths, anharmonic motion and the other atoms' entropy are left out. None is given where a barrier is too low for the theory, or from a molecule that the method binds by under 3kT. They haven't been checked against measurements, and aren't rates of growth or etching.", "tables": [{"of": "From the gas over saddle 1. It's for a free site and an ideal gas at 1 Torr, and holds while adsorbed molecules mostly desorb again. None is given where they would mostly fill the site.", "rates": [{"celsius": 250, "log10_per_second": {"r²SCAN+rVV10": -4.4, "HSE06-D3(BJ)": -5.8, "rev-vdW-DF2": -4.7, "RPBE": -11.4}, "spread_in_decades": 1.4}, {"celsius": 600, "log10_per_second": {"r²SCAN+rVV10": -1.9, "HSE06-D3(BJ)": -2.7, "rev-vdW-DF2": -2.0, "RPBE": -6.0}, "spread_in_decades": 0.8}]}, {"of": "From the adsorbed complex over saddle 1. The molecule can desorb instead, so this doesn't rank gases by how readily they react.", "rates": [{"celsius": 25, "log10_per_second": {"r²SCAN+rVV10": -12.2, "HSE06-D3(BJ)": -13.9, "rev-vdW-DF2": -11.6, "RPBE": -14.0}, "spread_in_decades": 2.3}, {"celsius": 250, "log10_per_second": {"r²SCAN+rVV10": -1.6, "HSE06-D3(BJ)": -2.6, "rev-vdW-DF2": -1.3, "RPBE": -2.7}, "spread_in_decades": 1.3}, {"celsius": 600, "log10_per_second": {"r²SCAN+rVV10": 4.0, "HSE06-D3(BJ)": 3.4, "rev-vdW-DF2": 4.2, "RPBE": null}, "spread_in_decades": 0.8}]}, {"of": "Backwards from the path's end over saddle 1.", "rates": [{"celsius": 25, "log10_per_second": {"r²SCAN+rVV10": 6.4, "HSE06-D3(BJ)": 5.8, "rev-vdW-DF2": 7.2, "RPBE": 4.1}, "spread_in_decades": 1.4}, {"celsius": 250, "log10_per_second": {"r²SCAN+rVV10": 9.0, "HSE06-D3(BJ)": 8.6, "rev-vdW-DF2": 9.4, "RPBE": 7.6}, "spread_in_decades": 0.8}, {"celsius": 600, "log10_per_second": {"r²SCAN+rVV10": 10.3, "HSE06-D3(BJ)": 10.1, "rev-vdW-DF2": 10.6, "RPBE": 9.5}, "spread_in_decades": 0.5}]}]}, "notes": ["Where two minima follow each other on the path, the saddle between them wasn't located. They can differ in conformation or in bonding."], "states": {"about": "All of these are r²SCAN+rVV10's, unless a key names another method. An atom's number is its place in the cell, and a bonded neighbour is any atom within about 1.3 times the sum of the covalent radii, which at a saddle can be a mere contact. Energies count from the surface before the step, with any arriving gas far away. An imaginary wavenumber is from DFT's curvature along a direction that the optimiser's model gave, so its size is roughly a lower limit. Stiff vibrations are the harmonic ones above 1300 cm⁻¹, of the atoms around the reacting bonds alone. A slab's gap and edges are those of the whole thin slab at its k-points, surface states and underside included, so they aren't the material's own. Where a molecule has no bound empty level, its LUMO is a state of its box. The dipole is the whole cell's, and is positive where its positive end is on top. Bader's charges are from VASP's smooth valence density, in basins that critic2 found, and in tests lay up to 0.23 e from those of our DFT code (about 6% of Si's, and 10% of H's). ", "in_order": [{"state": "the surface before the step", "is": "a minimum", "lengths_Å": {"Si84–O74": 1.63}, "stiff_vibrations_per_cm": [1572, 3529, 3615], "bonded_neighbours_Å": {"O74": "Si84 1.63, Si60 1.64", "Si84": "O74 1.63, O78 1.64, N113 1.71, N77 1.72"}, "bader_charges_e": {"O74": -1.63, "Si84": 3.19}, "gap_eV": {"r²SCAN+rVV10": 4.44, "HSE06-D3(BJ)": 5.19}, "band_edges_from_the_vacuum_eV": {"r²SCAN+rVV10": {"highest_filled": -5.58, "lowest_empty": -1.14}, "HSE06-D3(BJ)": {"highest_filled": -6.25, "lowest_empty": -1.06}}, "dipole_e_Å": -0.11, "angles_deg": {"Si84–O74–Si60": 126}}, {"state": "the arriving gas", "is": "a molecule of H₂O", "lengths_Å": {"O116–H117": 0.96}, "stiff_vibrations_per_cm": [1629, 3778, 3882], "bonded_neighbours_Å": {"O116": "H117 0.96, H118 0.96", "H117": "O116 0.96"}, "bader_charges_e": {"O116": -1.25, "H117": 0.62}, "homo_lumo_gap_eV": {"r²SCAN+rVV10": 7.19, "HSE06-D3(BJ)": 7.95}}, {"state": "the adsorbed complex", "is": "a minimum off the path, the lowest that was found with the gas whole, which may lie at another site", "energy_eV": -0.92, "lengths_Å": {"O116–H117": 0.98, "O116–H110": 1.61, "H118–O104": 1.79}, "stiff_vibrations_per_cm": [1564, 1701, 3499, 3522, 3548, 3638], "bonded_neighbours_Å": {"O104": "H105 0.97, Si75 1.65", "H110": "O109 1.00", "O116": "H117 0.98, H118 0.98", "H117": "O116 0.98", "H118": "O116 0.98"}, "bader_charges_e": {"O104": -1.48, "H110": 0.71, "O116": -1.35, "H117": 0.66, "H118": 0.7, "sum over the atoms from the gas": 0.01}, "gap_eV": {"r²SCAN+rVV10": 4.51, "HSE06-D3(BJ)": 5.3}, "dipole_e_Å": -0.28}, {"state": "the path's start", "is": "a minimum", "energy_eV": -0.36, "lengths_Å": {"Si84–O116": 2.74, "O74–H117": 1.76, "O116–H117": 0.98, "Si84–O74": 1.66}}, {"state": "saddle 1", "is": "a saddle", "energy_eV": 0.62, "lengths_Å": {"Si84–O116": 1.99, "O74–H117": 1.07, "O116–H117": 1.44, "Si84–O74": 1.77}, "angles_deg": {"H117–O116–Si84": 72, "O74–Si84–O116": 73, "O116–H117–O74": 125, "Si84–O74–H117": 90}, "imaginary_wavenumber_per_cm": 520, "stiff_vibrations_per_cm": [1570, 2382, 3574, 3674, 3752], "bonded_neighbours_Å": {"O74": "H117 1.07, Si60 1.69, Si84 1.77", "Si84": "O78 1.66, O74 1.77, O116 1.99, N113 1.69, N77 1.80", "O116": "H118 0.97, Si84 1.99", "H117": "O74 1.07"}, "bader_charges_e": {"O74": -1.59, "Si84": 3.19, "O116": -1.35, "H117": 0.68, "sum over the atoms from the gas": -0.07}, "gap_eV": {"r²SCAN+rVV10": 4.53, "HSE06-D3(BJ)": 5.32}, "dipole_e_Å": -0.3}, {"state": "intermediate 1", "is": "a minimum", "energy_eV": 0.36, "lengths_Å": {"Si84–O116": 1.76, "O74–H117": 0.97, "O116–H117": 2.07, "Si84–O74": 1.84}}, {"state": "intermediate 2", "is": "a minimum", "energy_eV": 0.42, "lengths_Å": {"Si84–O116": 1.77, "O74–H117": 0.97, "O116–H117": 2.2, "Si84–O74": 1.87}}, {"state": "saddle 2", "is": "a saddle", "energy_eV": 0.55, "lengths_Å": {"Si84–O116": 1.72, "O74–H117": 0.97, "O116–H117": 2.09, "Si84–O74": 2.01}, "angles_deg": {"H117–O116–Si84": 82, "O74–Si84–O116": 76, "O116–H117–O74": 91, "Si84–O74–H117": 111}, "stiff_vibrations_per_cm": [1572, 3441, 3523, 3701, 3857], "bonded_neighbours_Å": {"O74": "H117 0.97, Si60 1.69, Si84 2.01", "Si84": "O78 1.65, O116 1.72, O74 2.01, N77 1.77, N113 1.80", "O116": "H118 0.96, Si84 1.72", "H117": "O74 0.97"}, "bader_charges_e": {"O74": -1.5, "Si84": 3.18, "O116": -1.45, "H117": 0.67, "sum over the atoms from the gas": -0.14}, "gap_eV": {"r²SCAN+rVV10": 4.36, "HSE06-D3(BJ)": 5.06}, "dipole_e_Å": 0.0}, {"state": "the path's end", "is": "a minimum", "energy_eV": 0.21, "lengths_Å": {"Si84–O116": 1.65, "O74–H117": 0.96, "O116–H117": 2.35, "Si84–O74": 2.63}, "stiff_vibrations_per_cm": [1577, 3452, 3543, 3767, 3836], "bonded_neighbours_Å": {"O74": "H117 0.96, Si60 1.64", "Si84": "O78 1.64, O116 1.65, N77 1.71, N113 1.77", "O116": "H118 0.96, Si84 1.65", "H117": "O74 0.96"}, "bader_charges_e": {"O74": -1.46, "Si84": 3.18, "O116": -1.46, "H117": 0.66, "sum over the atoms from the gas": -0.15}, "gap_eV": {"r²SCAN+rVV10": 4.32, "HSE06-D3(BJ)": 5.01}, "dipole_e_Å": 0.03}]}, "structures": {"about": "Positions in Å of the reacting groups and the atoms that hold them, with the vacuum along +z. The minima and saddles are r²SCAN+rVV10's. The slab is periodic in its plane, so two bonded atoms may be printed a cell apart.", "the path's start": "Si60 5.92 0.19 13.42; O74 6.55 1.06 14.67; N77 4.32 2.44 14.86; O78 6.71 3.76 14.81; Si84 5.95 2.43 15.39; N113 5.98 2.40 17.08; O116 8.57 1.91 15.99; H117 8.12 1.23 15.44; H118 9.10 2.39 15.34", "saddle 1": "Si60 5.84 0.13 13.35; O74 6.52 0.92 14.67; N77 4.45 2.38 14.89; O78 6.63 3.83 14.87; Si84 6.12 2.40 15.55; N113 5.81 2.30 17.21; O116 8.02 1.97 15.96; H117 7.52 0.97 15.03; H118 8.61 2.55 15.46", "saddle 2": "Si60 5.85 0.15 13.36; O74 6.61 1.00 14.63; N77 4.49 2.29 14.87; O78 6.76 3.79 15.03; Si84 6.00 2.53 15.77; N113 5.16 3.20 17.21; O116 7.28 1.81 16.68; H117 7.37 0.54 15.02; H118 7.10 1.81 17.62", "the path's end": "Si60 5.94 0.16 13.45; O74 6.76 0.89 14.67; N77 4.44 2.45 14.87; O78 6.96 3.69 15.00; Si84 5.72 3.00 15.84; N113 5.12 4.33 16.83; O116 6.27 1.96 16.99; H117 6.92 0.33 15.43; H118 5.73 1.92 17.78"}, "notes_on_the_results": {"doubts": ["The path's start lies 0.55 eV above the adsorbed complex. No path up to it was converged, so a higher saddle may lie there."]}, "run_times": ["search for the lowest product with the learned potential PET-MAD and D3(BJ) (118 atoms): 568 s on 16 vCPUs (AMD EPYC).", "search for the step's paths with the learned potential PET-MAD and D3(BJ) (118 atoms): 4,071 s on 16 vCPUs (AMD EPYC).", "starts for a second search with the learned potential PET-MAD and D3(BJ) (118 atoms): 506 s on 8 vCPUs (AMD EPYC).", "searches for saddles and their ends with a learned potential, and not DFT (118 atoms): 84 s on one shared H100.", "single points on a second search's paths with the learned potential PET-MAD and D3(BJ) (118 atoms): 167 s on 4 vCPUs (AMD EPYC).", "r²SCAN+rVV10 relaxation in VASP, with the learned potential PET-MAD choosing the steps, 10 runs (115 to 118 atoms): 189 to 559 s each on 32 vCPUs (AMD EPYC, Intel Xeon).", "r²SCAN+rVV10 single point in VASP, after a rough start in RPBE, 16 runs (115 to 118 atoms): 177 to 367 s each on 32 vCPUs (AMD EPYC).", "r²SCAN+rVV10 relaxation of a molecule in VASP, with the learned potential PET-MAD choosing the steps (3 atoms): 79 s on 8 vCPUs (AMD EPYC).", "r²SCAN+rVV10 single point of a molecule in VASP, after a rough start in RPBE (3 atoms): 91 s on 8 vCPUs (AMD EPYC).", "r²SCAN+rVV10 search for saddles and their ends in VASP, with the learned potential PET-MAD choosing the steps (118 atoms): 5,475 s on 32 vCPUs (AMD EPYC).", "first guesses at the step's saddles with the learned potential PET-MAD and D3(BJ) (118 atoms): 565 s on 16 vCPUs (AMD EPYC).", "relaxations with a learned potential, and not DFT (118 atoms): 37 s on one shared H100.", "checks of the proposed structures with the learned potential PET-MAD and D3(BJ) (118 atoms): 29 s on 8 vCPUs (AMD EPYC).", "rev-vdW-DF2 single point in VASP, after a rough start in RPBE, 6 runs (115 to 118 atoms): 118 to 183 s each on 16 vCPUs (AMD EPYC, Intel Xeon).", "RPBE single point in VASP, after a rough start in RPBE, 6 runs (115 to 118 atoms): 102 to 151 s each on 16 vCPUs (AMD EPYC, Intel Xeon).", "HSE06-D3(BJ) single point in VASP, after a rough start in RPBE, 6 runs (115 to 118 atoms): 221 to 386 s each on 32 vCPUs (AMD EPYC, Intel Xeon).", "rev-vdW-DF2 single point of a molecule in VASP, after a rough start in RPBE (3 atoms): 38 s on 8 vCPUs (Intel Xeon).", "RPBE single point of a molecule in VASP, after a rough start in RPBE (3 atoms): 19 s on 8 vCPUs (Intel Xeon).", "HSE06-D3(BJ) single point of a molecule in VASP, after a rough start in RPBE (3 atoms): 25 s on 8 vCPUs (Intel Xeon).", "r²SCAN+rVV10 force constants by finite differences in VASP, 5 runs (115 to 118 atoms): 2,798 to 4,312 s each on 32 vCPUs (AMD EPYC, Intel Xeon).", "r²SCAN+rVV10 force constants by finite differences in VASP (3 atoms): 425 s on 8 vCPUs (Intel Xeon)."]}